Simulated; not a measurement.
{"formula": "InMoS2", "space_group": "P6_3/mmc", "property": "Bader charges", "method": {"name": "r²SCAN+rVV10, with Bader's analysis of the density", "program": "our DFT code", "known_error": "In our tests on over 100 crystals, our DFT code's and VASP's mean charges of an element differed by 0.01 e in the median, and by about 0.3 e at most, in perchlorates, where our DFT code's match a calculation with all the electrons."}, "notes": ["A Bader charge is not an oxidation state: in a salt it's usually smaller, and in an alloy it also counts how the atoms share the space.", "Our own script averages the atoms' charges, and gives any maximum of the density on a bond between two like atoms of a non-metal or metalloid to those atoms.", "Electrons between the atoms, as in an electride, count as an atom's unless the density has a maximum there."], "values": {"mean_charges_e": {"In": 0.24, "Mo": 1.28, "S": -0.76}, "mean_basin_volumes_Å3": {"In": 26.3, "Mo": 12.6, "S": 20.4}}, "structure": {"cell": {"a": 3.18, "c": 18.183}, "sites": [["In", "2a", 0, 0, 0], ["Mo", "2b", 0, 0, 0.25], ["S", "4f", "1/3", "2/3", 0.1636]], "relaxed_in": "r²SCAN+rVV10", "starting_structure": "a calculated one from the Alexandria database"}, "ground_state": {"method": "r²SCAN+rVV10", "program": "our DFT code", "energy_above_hull_meV_per_atom": 77, "magnetic_order": "none"}, "run_times": {"this_property": ["Our DFT code, r²SCAN+rVV10 single point with Bader charges (8 atoms, 768 k-points): 17 s on 4 vCPUs (AMD EPYC)."]}}